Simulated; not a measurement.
{"formula": "LaFe9Si4", "space_group": "I4/mcm", "property": "electric field gradients and quadrupole couplings", "method": {"name": "r²SCAN", "program": "dft", "known_error": "In our tests on 74 crystals, none a known magnet or with a U, 83 quadrupole couplings lay typically 10% from the measured ones, but small ones can be far off, and in four salts with nearly degenerate d orbitals Fe's Mössbauer splittings were mostly 1.6 to 3 times too large."}, "notes": ["The gradients are for atoms at rest. Vzz is the tensor's principal value of largest size. A coupling is the size of eQVzz/h, for the isotope's tabulated quadrupole moment Q (Stone, IAEA, INDC(NDS)-0833, 2021). A site's number counts its element's sites in the structure's order.", "The gradients are those of the magnetic state, whose order, uneven filling of the orbitals or slight distortion can give a site a gradient or an asymmetry that the structure's symmetry forbids. Where it makes a site's atoms differ, the largest is given. An NQR line leaves out the hyperfine field of that order, which would split it.", "The remaining notes are on the crystal's structure and ground state.", "r²SCAN puts the magnetic metals Cr, Fe and Co too low in energy beside many of their compounds, so one that has been made can seem unstable, most of all where that element is among its competing phases.", "r²SCAN can give a metal moments that are too large, or that the real one lacks, and can choose the wrong order."], "caution": "Some of these results are doubtful; see the notes after them.", "values": {"sites": {"La": {"Vzz_1e21_V_per_m2": -4.24, "asymmetry": 0.0, "Vzz_axis": "along c", "isotope": "139La", "quadrupole_coupling_size_MHz": 21.1, "highest_NQR_line_MHz": 4.53}, "Fe1": {"Vzz_1e21_V_per_m2": 6.3, "asymmetry": 0.57}, "Fe2": {"Vzz_1e21_V_per_m2": -2.84, "asymmetry": 0.3}, "Fe3": {"Vzz_1e21_V_per_m2": -5.44, "asymmetry": 0.09}, "Si": {"Vzz_1e21_V_per_m2": -1.96, "asymmetry": 0.68}}}, "structure": {"cell": {"a": 8.052, "c": 11.68}, "sites": [["La", "4a", 0, 0, 0.25], ["Fe", "4d", 0, 0.5, 0], ["Fe", "16k", 0.0635, 0.2029, 0], ["Fe", "16l", 0.1148, 0.6148, 0.3219], ["Si", "16l", 0.1786, 0.6786, 0.1201]], "relaxed_in": "r²SCAN", "starting_structure": "a calculated one from the Materials Project"}, "ground_state": {"method": "r²SCAN", "program": "dft", "energy_above_hull_meV_per_atom": 33, "magnetic_order": "ferromagnetic"}, "notes_on_the_results": {"notes": ["At Fe1, Fe2, Fe3 and Si, a coarser mesh of k-points may change the gradient by up to a quarter, or by 0.04 × 10²¹ V/m² where it is small."]}, "run_times": {"this_property": ["r²SCAN single point with electric field gradients, 2 runs (28 atoms, spin-polarised): 39 s (5×5×5 k-mesh) and 96 s (7×7×7 k-mesh) on 16 vCPUs (AMD EPYC)."]}}